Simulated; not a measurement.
{"formula": "Tb3Ir4Ge13", "space_group": "Pm-3n", "property": "Mössbauer parameters", "of": {"nucleus": "193Ir"}, "method": {"name": "r²SCAN", "program": "our DFT code", "known_error": "These runs use's own PAW data, which differ from the ground state's."}, "notes": ["Spin–orbit coupling is left out, which can move the gradients at and beside Ir. In our tests it moved some heavy elements' by next to nothing, and Bi's in Bi₂Se₃ by over half.", "The remaining notes are on the crystal's structure and ground state.", "Tb is calculated as trivalent, with its 4f electrons held in the core, so their moment and levels are left out. Its PAW file is pslibrary's, regenerated with an added f projector that was set by agreement with VASP.", "The ground state's values with spin–orbit coupling are our DFT code's without it, plus the changes that VASP finds in r²SCAN, since our DFT code can't add it with our PAW files that hold 4f electrons in the core."], "structure": {"cell": {"a": 8.989}, "sites": [["Tb", "6c", 0.25, 0, 0.5], ["Ir", "8e", 0.25, 0.25, 0.25], ["Ge", "2a", 0, 0, 0], ["Ge", "24k", 0, 0.1445, 0.3057]], "relaxed_in": "r²SCAN", "starting_structure": "a calculated one from the Materials Project"}, "values": {"sites": {"Ir": {"isomer_shift_mm_per_s": -0.08, "quadrupole_splitting_mm_per_s": 0.96, "Vzz_1e21_V_per_m2": 6.25, "asymmetry": 0, "Vzz_axis": "along ⟨111⟩"}}}, "ground_state": {"method": "r²SCAN", "program": "our DFT code", "energy_above_hull_meV_per_atom": 59, "magnetic_order_without_4f_moments": "none"}, "notes_on_the_results": {"notes": ["The parameters are for atoms at rest. Velocities are for the γ ray of 73 keV. The splitting has the sign of eQVzz, for the ground level's tabulated quadrupole moment Q of +751 mb (Stone, IAEA, INDC(NDS)-0833, 2021).", "By Löwdin's projections in our DFT code, Ir's d orbitals hold 8.05 electrons, and dxy + dx²−y² − (dxz + dyz)/2 − dz² is +0.10, with z along the axis of Vzz. These counts move charge from anions to cations, so they compare only between sites with like neighbours, and to about 0.03 electron. A positive imbalance makes Vzz more positive, but uneven p orbitals, which aren't counted, often outweigh it.", "The isomer shift is against Ir metal, from the density at the nucleus by a straight line that is fitted to the measured shifts of 7 sites. So few sites make the known error itself unsure, and five of them are complex ions, which we calculated in salts of our own choice. Any hyperfine field from the 4f moments of Tb is left out."]}, "run_times": {"this_property": ["Our DFT code, r²SCAN single point with electric field gradients (40 atoms, 128 k-points): 4.0 min on 4 vCPUs (Intel Xeon).", "Our DFT code, r²SCAN single point with electric field gradients on a coarser k-mesh as a check (40 atoms, 5×5×5 k-mesh): 2.6 min on 4 vCPUs (Intel Xeon).", "Our DFT code, r²SCAN single point (40 atoms, 128 k-points): 72 s on 16 vCPUs (Intel Xeon).", "Together these used 46 vCPU-minutes."]}}